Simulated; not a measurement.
{"formula": "Ca3Zn3Al8", "space_group": "Immm", "property": "plasma frequency and Fermi velocity", "method": {"name": "r²SCAN", "program": "The DFT code and BoltzTraP2 26.3.1", "known_error": "In our tests on 28 metals, its plasma frequencies missed the measured ones by 13% in the median and were mostly too high, most of all in the magnets Fe and FeSn, at 1.7 and 2.6 times the measured."}, "notes": ["BoltzTraP2 interpolated the bands from 2392 irreducible k-points. The sums over the Fermi surface are at 300 K, without spin–orbit coupling. The plasma frequency is Drude's, unscreened. All electrons are taken to have one mean free path λ, which isn't calculated. Correlations that make electrons heavier are left out."], "structure": {"cell": {"a": 4.378, "b": 10.063, "c": 12.44}, "sites": [["Ca", "2a", 0, 0, 0], ["Ca", "4i", 0, 0, 0.3065], ["Zn", "2d", 0.5, 0, 0.5], ["Zn", "4h", 0, 0.2004, 0.5], ["Al", "8l", 0, 0.283, 0.1318], ["Al", "8l", 0, 0.367, 0.3414]], "relaxed_in": "r²SCAN", "starting_structure": "a calculated one from the Alexandria database"}, "values": {"plasma_frequency_eV": 4.29, "rms_fermi_velocity_1e5_m_per_s": 6.23, "resistivity_times_mean_free_path_1e-16_ohm_m2": 17.6, "lowest_plasma_frequency_eV": 3.6, "highest_plasma_frequency_eV": 4.75, "resistivity_times_mean_free_path_along_best_axis_1e-16_ohm_m2": 14.7, "resistivity_times_mean_free_path_along_worst_axis_1e-16_ohm_m2": 24.1}, "ground_state": {"method": "r²SCAN", "program": "dft", "energy_above_hull_meV_per_atom": 86, "magnetic_order": "none"}, "notes_on_the_results": {"notes": ["The plasma frequency is 4.75 eV along a, 4.45 along b and 3.60 along c, with a root mean square of 4.29. On their own k-mesh, these sums have 0.36 states per eV and atom at the Fermi level.", "The resistivity times λ is 14.7 × 10⁻¹⁶ Ω m² along a, 16.5 along b and 24.1 along c, with a harmonic mean of 17.6."]}, "run_times": {"this_property": ["r²SCAN single point with band energies, 10 runs (14 atoms, 160 k-points): from 7 s (bands at 54 k-points) to 32 s (bands at 1,196 k-points) on 16 vCPUs (AMD EPYC), summing to 3.0 min.", "BoltzTraP2, band interpolation and Boltzmann transport, 5 runs (14 atoms, 8 bands): from 6 s (350 irreducible k-points) to 37 s (2,392 irreducible k-points) on 4 vCPUs (Intel Xeon), summing to 72 s.", "Together these used 52 vCPU-minutes."]}}